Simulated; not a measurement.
{"formula": "Sr2Cu(PO4)2", "space_group": "C2/m", "property": "surface energy and band edges", "of": {"face": "(3 1 0)", "termination": "2 O, with O at 0.12 Å beneath it as cut"}, "method": {"name": "r²SCAN on a slab, with HSE06 for the band edges that are marked so", "program": "dft", "known_error": "Magnets with a gap are untested, and on ten faces of other crystals ionisation energies were on average 0.8 eV too low in r²SCAN and 0.4 eV off in HSE06, and up to 1.7 and 1.1 too low."}, "notes": ["The slab was started in the crystal's magnetic order, and no other was tried at the face.", "The band edges are the crystal's own, and leave out the face's states in the gap.", "The moments are sizes, for each element's outermost atoms, however deep those lie. Each is within a sphere whose radius is about 0.4 of its atom's shortest bond, so a change in that bond at the face changes the value by that alone.", "The cut breaks 9.7 Sr–O (2.47 to 2.71 Å) and 3.2 Cu–O (1.94 Å) bonds per nm², for the two new faces together.", "The slab's atoms weren't shaken in DFT, so any distortion that orders the orbitals at the face may have been missed. In our tests with a U on six faces whose ions have a choice of orbitals, shaking lowered two surface energies, by 12 and 23%.", "The slab is bare and stoichiometric. A learned potential (PET-OMat) chose its cut and starting positions, from which r²SCAN relaxed it, with its middle held. A reconstruction may have been missed.", "The remaining notes are on the crystal's structure and ground state.", "r²SCAN can choose the wrong magnetic order, or give one to a crystal that really has none."], "caution": "The crystal's structure or ground state is in some doubt; see the notes after the results.", "structure": {"cell": {"a": 11.535, "b": 5.081, "c": 6.577, "beta": 106.52}, "sites": [["Sr", "4i", 0.3287, 0, 0.2836], ["Cu", "2a", 0, 0, 0], ["P", "4i", 0.3576, 0, 0.7914], ["O", "4i", 0.2288, 0, 0.6403], ["O", "4i", 0.451, 0, 0.6696], ["O", "8j", 0.1301, 0.2547, 0.061]], "relaxed_in": "r²SCAN", "starting_structure": "a calculated one from the Materials Project", "slab": {"atoms": 78, "thickness_A": 17.9, "surface_cell": {"a": 6.58, "b": 9.56, "gamma": 99.9}}}, "values": {"surface_energy_J_per_m2": 0.62, "ionisation_energy_eV": 6.97, "electron_affinity_eV": 5.09, "ionisation_energy_hse06_eV": 8.09, "electron_affinity_hse06_eV": 3.9, "gap_at_face_eV": 1.17, "empty_surface_states_below_conduction_bottom_eV": 0.71, "tensile_surface_stress_averaged_over_directions_N_per_m": 1.3, "outer_atoms_move_out_from_slab_middle_A": {"O": 0.0}, "moment_within_spheres_of_topmost_atoms_μB": {"Cu": 0.61}, "their_moment_within_spheres_in_the_crystal_μB": {"Cu": 0.68}}, "ground_state": {"method": "r²SCAN", "program": "dft", "energy_above_hull_meV_per_atom": 0, "magnetic_order": "antiferromagnetic"}, "notes_on_the_results": {"notes": ["The remaining notes are on the crystal's structure and ground state.", "Without a U, the gap in r²SCAN of a compound with moments on an open d shell can be several times too narrow."]}, "run_times": {"this_property": ["The learned potential PET-OMat, first guess at the structure, which DFT may not use (26 atoms): 14 s on 4 vCPUs (AMD EPYC).", "The learned potential PET-OMat, screening and relaxations of candidate slabs, 4 runs: from 2.5 min (at most 96 atoms, 1 face) to 14 min (at most 200 atoms, 5 faces) on 16 vCPUs (AMD EPYC), summing to 28 min.", "r²SCAN relaxation in a fixed cell, 6 runs (6 k-points, spin-polarised, cell with vacuum): from 37 s (52 atoms, 6 steps) to 2.2 min (130 atoms, 4 steps) on 16 vCPUs (AMD EPYC), summing to 7.8 min.", "r²SCAN single point, 12 runs (spin-polarised): from 10 s (26 atoms, 30 k-points) to 2.3 min (78 atoms, 12 k-points, cell with vacuum) on 16 vCPUs, summing to 10 min.", "r²SCAN single point with band energies, 4 runs (spin-polarised): from 10 s (26 atoms, 24 k-points, bands at 1 k-point) to 5.9 min (130 atoms, 6 k-points, bands at 17 k-points, cell with vacuum) on 16 vCPUs (AMD EPYC), summing to 12 min.", "HSE06 single point with band energies (26 atoms, 24 k-points, bands at 5 k-points, spin-polarised): 78 s on 16 vCPUs (AMD EPYC).", "HSE06 single point, 3 runs (4 k-points, spin-polarised, cell with vacuum): from 1.8 min (52 atoms) to 3.7 min (78 atoms) on 16 vCPUs (AMD EPYC), summing to 7.8 min.", "Together these used 18 vCPU-hours.", "These runs were for 3 cuts of its faces together."]}}